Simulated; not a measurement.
{"formula": "Y5Cu2Al", "space_group": "I4/mcm", "property": "plasma frequency and Fermi velocity", "method": {"name": "r²SCAN", "program": "The DFT code and BoltzTraP2 26.3.1", "known_error": "In our tests on 28 metals, its plasma frequencies missed the measured ones by 13% in the median and were mostly too high, most of all in the magnets Fe and FeSn, at 1.7 and 2.6 times the measured."}, "notes": ["BoltzTraP2 interpolated the bands from 2555 irreducible k-points. The sums over the Fermi surface are at 300 K, without spin–orbit coupling. The plasma frequency is Drude's, unscreened. All electrons are taken to have one mean free path λ, which isn't calculated. Correlations that make electrons heavier are left out.", "These are the figures of the magnetic order that is given, and can change much with that order."], "caution": "The crystal's structure or ground state is in some doubt; see the notes after the results.", "values": {"plasma_frequency_eV": 2.35, "rms_fermi_velocity_1e5_m_per_s": 2.12, "resistivity_times_mean_free_path_1e-16_ohm_m2": 20.2, "lowest_plasma_frequency_eV": 2.26, "highest_plasma_frequency_eV": 2.39, "resistivity_times_mean_free_path_along_best_axis_1e-16_ohm_m2": 19.5, "resistivity_times_mean_free_path_along_worst_axis_1e-16_ohm_m2": 21.6, "spin_polarisation_of_current_percent": 1}, "structure": {"cell": {"a": 7.796, "c": 13.132}, "sites": [["Y", "4c", 0, 0, 0], ["Y", "16l", 0.1607, 0.6607, 0.1431], ["Cu", "8h", 0.3756, 0.8756, 0], ["Al", "4a", 0, 0, 0.25]], "relaxed_in": "r²SCAN", "starting_structure": "a calculated one from the Alexandria database"}, "ground_state": {"method": "r²SCAN", "program": "dft", "energy_above_hull_meV_per_atom": 25, "magnetic_order": "ferromagnetic", "kind_of_order_is_decided_in_this_method": false}, "notes_on_the_results": {"notes": ["The plasma frequency is 2.39 eV in the ab plane and 2.26 along c, with a root mean square of 2.35.", "The resistivity times λ is 19.5 × 10⁻¹⁶ Ω m² in the ab plane and 21.6 along c, with a harmonic mean of 20.2.", "The mean plasma frequency is 1.67 eV for the majority spin and 1.65 eV for the minority spin, which add in squares. In these sums the two spins have 0.58 and 0.59 states per eV and atom, with root-mean-square velocities of 2.14 and 2.10 × 10⁵ m/s. With one relaxation time, the current's spin polarisation is 1%, in favour of the majority spin.", "The remaining notes are on the crystal's structure and ground state.", "The magnetic order is undecided, since a rougher run with opposed spins, which are slight within the atomic spheres, ended near or below parallel spins and wasn't followed up. DFT often gives a metal weak moments that the real one lacks, so this one's may not be real."]}, "run_times": {"this_property": ["r²SCAN single point with band energies, 17 runs (16 atoms, 245 k-points, spin-polarised): from 39 s (bands at 27 k-points) to 2.8 min (bands at 320 k-points) on 16 vCPUs (AMD EPYC), summing to 26 min.", "BoltzTraP2, band interpolation and Boltzmann transport, 6 runs (16 atoms): from 5 s (22 bands, 27 irreducible k-points) to 60 s (22 bands, 2,555 irreducible k-points) on 4 vCPUs (AMD EPYC), summing to 97 s.", "Together these used 6.9 vCPU-hours."]}}